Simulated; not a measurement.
{"series": "on Ge(100)-(2×1), with one H on each dimer atom: a precursor of Si binds at Ge–H and loses NMe₂ as HNMe₂", "what_changes": "the rest of the precursor", "about": "These values are gathered from the members' own records, and the series may have further members that aren't given here. A pair of members is compared in the methods that have both. The methods disagree on it if two put it in opposite orders, each by more than any stated margin, and it's otherwise too close to tell if one is within that margin. Signs are counted likewise. A percentage is null where the mean size is within the margin. Agreement between methods doesn't show that they're right.", "quantities": [{"quantity": "the barrier from the lowest earlier minimum on the surface to the saddle, in eV", "methods_and_checks": ["Plane-wave PAW DFT on slabs in the DFT code, with no zero-point terms. A learned potential proposed the structures, r²SCAN+rVV10 converged them, and any other method is a single point on those. This sort of step hasn't been checked against measurements. Where 17 of our saddles' energies from the gas were set against experiments, mostly for small molecules on silicon and metals, r²SCAN+rVV10 was off by 0.38 eV on average (70% of their mean size), and too low in 16. On the same structures the error was 0.30 eV (55%) in rev-vdW-DF2, 0.28 eV (51%) in RPBE. RPBE has no dispersion term, so can put a state that dispersion binds, as it does a large adsorbed molecule, far too high. The methods' agreement is therefore also counted without it."], "members": [{"member": "SiH(NMe₂)₃", "note": "Its own record lists a doubt.", "r²SCAN+rVV10": 0.76, "HSE06-D3(BJ)": 0.74, "rev-vdW-DF2": 0.69, "RPBE": 0.96, "ωB97M-V": 0.91}, {"member": "SiMe₃(NMe₂)", "r²SCAN+rVV10": 0.82, "HSE06-D3(BJ)": 0.78, "rev-vdW-DF2": 0.73, "RPBE": 1.08, "ωB97M-V": 0.93}], "agreement": {"margin": 0.03, "all methods but RPBE": {"on_each_member's_sign": {"agree": 2, "disagree": 0}, "on_each_pair's_order": {"agree": 0, "disagree": 0, "too_close_to_tell": 1}}, "all methods": {"on_each_member's_sign": {"agree": 2, "disagree": 0}, "on_each_pair's_order": {"agree": 0, "disagree": 0, "too_close_to_tell": 1}}, "HSE06-D3(BJ) against r²SCAN+rVV10": {"on_each_member's_sign": {"agree": 2, "disagree": 0}, "on_each_pair's_order": {"agree": 1, "disagree": 0}, "mean_difference": -0.03, "mean_absolute_difference_as_percent_of_the_mean_size": 3.8, "mean_absolute_difference_in_changes_between_members_as_percent_of_their_mean_size": 33.3}, "rev-vdW-DF2 against r²SCAN+rVV10": {"on_each_member's_sign": {"agree": 2, "disagree": 0}, "on_each_pair's_order": {"agree": 1, "disagree": 0}, "mean_difference": -0.08, "mean_absolute_difference_as_percent_of_the_mean_size": 10.1, "mean_absolute_difference_in_changes_between_members_as_percent_of_their_mean_size": 33.3}, "ωB97M-V against r²SCAN+rVV10": {"on_each_member's_sign": {"agree": 2, "disagree": 0}, "on_each_pair's_order": {"agree": 0, "disagree": 0, "too_close_to_tell": 1}, "mean_difference": 0.13, "mean_absolute_difference_as_percent_of_the_mean_size": 16.5, "mean_absolute_difference_in_changes_between_members_as_percent_of_their_mean_size": 66.7}, "RPBE against r²SCAN+rVV10": {"on_each_member's_sign": {"agree": 2, "disagree": 0}, "on_each_pair's_order": {"agree": 1, "disagree": 0}, "mean_difference": 0.23, "mean_absolute_difference_as_percent_of_the_mean_size": 29.1, "mean_absolute_difference_in_changes_between_members_as_percent_of_their_mean_size": 100.0}}}, {"quantity": "the largest rise on the whole way from the reactants to the products, any desorption included, in eV", "methods_and_checks": ["Plane-wave PAW DFT on slabs in the DFT code, with no zero-point terms. A learned potential proposed the structures, r²SCAN+rVV10 converged them, and any other method is a single point on those. This sort of step hasn't been checked against measurements. Where 17 of our saddles' energies from the gas were set against experiments, mostly for small molecules on silicon and metals, r²SCAN+rVV10 was off by 0.38 eV on average (70% of their mean size), and too low in 16. On the same structures the error was 0.30 eV (55%) in rev-vdW-DF2, 0.28 eV (51%) in RPBE. RPBE has no dispersion term, so can put a state that dispersion binds, as it does a large adsorbed molecule, far too high. The methods' agreement is therefore also counted without it."], "members": [{"member": "SiH(NMe₂)₃", "note": "Its own record lists a doubt.", "r²SCAN+rVV10": 0.76, "HSE06-D3(BJ)": 0.74, "rev-vdW-DF2": 0.69, "RPBE": 1.41, "ωB97M-V": 0.91}, {"member": "SiMe₃(NMe₂)", "r²SCAN+rVV10": 0.82, "HSE06-D3(BJ)": 0.78, "rev-vdW-DF2": 0.73, "RPBE": 1.4, "ωB97M-V": 0.93}], "agreement": {"margin": 0.03, "all methods but RPBE": {"on_each_member's_sign": {"agree": 2, "disagree": 0}, "on_each_pair's_order": {"agree": 0, "disagree": 0, "too_close_to_tell": 1}}, "all methods": {"on_each_member's_sign": {"agree": 2, "disagree": 0}, "on_each_pair's_order": {"agree": 0, "disagree": 0, "too_close_to_tell": 1}}, "HSE06-D3(BJ) against r²SCAN+rVV10": {"on_each_member's_sign": {"agree": 2, "disagree": 0}, "on_each_pair's_order": {"agree": 1, "disagree": 0}, "mean_difference": -0.03, "mean_absolute_difference_as_percent_of_the_mean_size": 3.8, "mean_absolute_difference_in_changes_between_members_as_percent_of_their_mean_size": 33.3}, "rev-vdW-DF2 against r²SCAN+rVV10": {"on_each_member's_sign": {"agree": 2, "disagree": 0}, "on_each_pair's_order": {"agree": 1, "disagree": 0}, "mean_difference": -0.08, "mean_absolute_difference_as_percent_of_the_mean_size": 10.1, "mean_absolute_difference_in_changes_between_members_as_percent_of_their_mean_size": 33.3}, "ωB97M-V against r²SCAN+rVV10": {"on_each_member's_sign": {"agree": 2, "disagree": 0}, "on_each_pair's_order": {"agree": 0, "disagree": 0, "too_close_to_tell": 1}, "mean_difference": 0.13, "mean_absolute_difference_as_percent_of_the_mean_size": 16.5, "mean_absolute_difference_in_changes_between_members_as_percent_of_their_mean_size": 66.7}, "RPBE against r²SCAN+rVV10": {"on_each_member's_sign": {"agree": 2, "disagree": 0}, "on_each_pair's_order": {"agree": 0, "disagree": 0, "too_close_to_tell": 1}, "mean_difference": 0.615, "mean_absolute_difference_as_percent_of_the_mean_size": 77.8, "mean_absolute_difference_in_changes_between_members_as_percent_of_their_mean_size": 116.7}}}, {"quantity": "the saddle's energy from the gas, in eV", "methods_and_checks": ["Plane-wave PAW DFT on slabs in the DFT code, with no zero-point terms. A learned potential proposed the structures, r²SCAN+rVV10 converged them, and any other method is a single point on those. This sort of step hasn't been checked against measurements. Where 17 of our saddles' energies from the gas were set against experiments, mostly for small molecules on silicon and metals, r²SCAN+rVV10 was off by 0.38 eV on average (70% of their mean size), and too low in 16. On the same structures the error was 0.30 eV (55%) in rev-vdW-DF2, 0.28 eV (51%) in RPBE. RPBE has no dispersion term, so can put a state that dispersion binds, as it does a large adsorbed molecule, far too high. The methods' agreement is therefore also counted without it."], "members": [{"member": "SiH(NMe₂)₃", "note": "Its own record lists a doubt.", "r²SCAN+rVV10": 0.19, "HSE06-D3(BJ)": 0.04, "rev-vdW-DF2": 0.17, "RPBE": 1.41, "ωB97M-V": 0.22}, {"member": "SiMe₃(NMe₂)", "r²SCAN+rVV10": 0.37, "HSE06-D3(BJ)": 0.19, "rev-vdW-DF2": 0.29, "RPBE": 1.4, "ωB97M-V": 0.42}], "agreement": {"margin": 0.03, "all methods but RPBE": {"on_each_member's_sign": {"agree": 2, "disagree": 0}, "on_each_pair's_order": {"agree": 1, "disagree": 0}}, "all methods": {"on_each_member's_sign": {"agree": 2, "disagree": 0}, "on_each_pair's_order": {"agree": 0, "disagree": 0, "too_close_to_tell": 1}}, "HSE06-D3(BJ) against r²SCAN+rVV10": {"on_each_member's_sign": {"agree": 2, "disagree": 0}, "on_each_pair's_order": {"agree": 1, "disagree": 0}, "mean_difference": -0.165, "mean_absolute_difference_as_percent_of_the_mean_size": 58.9, "mean_absolute_difference_in_changes_between_members_as_percent_of_their_mean_size": 16.7}, "rev-vdW-DF2 against r²SCAN+rVV10": {"on_each_member's_sign": {"agree": 2, "disagree": 0}, "on_each_pair's_order": {"agree": 1, "disagree": 0}, "mean_difference": -0.05, "mean_absolute_difference_as_percent_of_the_mean_size": 17.9, "mean_absolute_difference_in_changes_between_members_as_percent_of_their_mean_size": 33.3}, "ωB97M-V against r²SCAN+rVV10": {"on_each_member's_sign": {"agree": 2, "disagree": 0}, "on_each_pair's_order": {"agree": 1, "disagree": 0}, "mean_difference": 0.04, "mean_absolute_difference_as_percent_of_the_mean_size": 14.3, "mean_absolute_difference_in_changes_between_members_as_percent_of_their_mean_size": 11.1}, "RPBE against r²SCAN+rVV10": {"on_each_member's_sign": {"agree": 2, "disagree": 0}, "on_each_pair's_order": {"agree": 0, "disagree": 0, "too_close_to_tell": 1}, "mean_difference": 1.12, "mean_absolute_difference_as_percent_of_the_mean_size": 401.8, "mean_absolute_difference_in_changes_between_members_as_percent_of_their_mean_size": 105.6}}}, {"quantity": "the adsorption energy, in eV", "methods_and_checks": ["Plane-wave PAW DFT on slabs in the DFT code, with no zero-point terms. A learned potential proposed the structures, r²SCAN+rVV10 converged them, and any other method is a single point on those. This sort of step hasn't been checked against measurements. Where 17 of our saddles' energies from the gas were set against experiments, mostly for small molecules on silicon and metals, r²SCAN+rVV10 was off by 0.38 eV on average (70% of their mean size), and too low in 16. On the same structures the error was 0.30 eV (55%) in rev-vdW-DF2, 0.28 eV (51%) in RPBE. RPBE has no dispersion term, so can put a state that dispersion binds, as it does a large adsorbed molecule, far too high. The methods' agreement is therefore also counted without it."], "members": [{"member": "SiH(NMe₂)₃", "note": "Its own record lists a doubt.", "r²SCAN+rVV10": -0.57, "HSE06-D3(BJ)": -0.7, "rev-vdW-DF2": -0.51, "RPBE": 0.44, "ωB97M-V": -0.69}, {"member": "SiMe₃(NMe₂)", "r²SCAN+rVV10": -0.46, "HSE06-D3(BJ)": -0.59, "rev-vdW-DF2": -0.44, "RPBE": 0.32, "ωB97M-V": -0.52}], "agreement": {"margin": 0.03, "all methods but RPBE": {"on_each_member's_sign": {"agree": 2, "disagree": 0}, "on_each_pair's_order": {"agree": 1, "disagree": 0}}, "all methods": {"on_each_member's_sign": {"agree": 0, "disagree": 2}, "on_each_pair's_order": {"agree": 0, "disagree": 1}}, "HSE06-D3(BJ) against r²SCAN+rVV10": {"on_each_member's_sign": {"agree": 2, "disagree": 0}, "on_each_pair's_order": {"agree": 1, "disagree": 0}, "mean_difference": -0.13, "mean_absolute_difference_as_percent_of_the_mean_size": 25.2, "mean_absolute_difference_in_changes_between_members_as_percent_of_their_mean_size": 0.0}, "rev-vdW-DF2 against r²SCAN+rVV10": {"on_each_member's_sign": {"agree": 2, "disagree": 0}, "on_each_pair's_order": {"agree": 1, "disagree": 0}, "mean_difference": 0.04, "mean_absolute_difference_as_percent_of_the_mean_size": 7.8, "mean_absolute_difference_in_changes_between_members_as_percent_of_their_mean_size": 36.4}, "ωB97M-V against r²SCAN+rVV10": {"on_each_member's_sign": {"agree": 2, "disagree": 0}, "on_each_pair's_order": {"agree": 1, "disagree": 0}, "mean_difference": -0.09, "mean_absolute_difference_as_percent_of_the_mean_size": 17.5, "mean_absolute_difference_in_changes_between_members_as_percent_of_their_mean_size": 54.5}, "RPBE against r²SCAN+rVV10": {"on_each_member's_sign": {"agree": 0, "disagree": 2}, "on_each_pair's_order": {"agree": 0, "disagree": 1}, "mean_difference": 0.895, "mean_absolute_difference_as_percent_of_the_mean_size": 173.8, "mean_absolute_difference_in_changes_between_members_as_percent_of_their_mean_size": 209.1}}}, {"quantity": "the reaction energy, in eV", "methods_and_checks": ["Plane-wave PAW DFT on slabs in the DFT code, with no zero-point terms. A learned potential proposed the structures, r²SCAN+rVV10 converged them, and any other method is a single point on those. This sort of step hasn't been checked against measurements. Where 17 of our saddles' energies from the gas were set against experiments, mostly for small molecules on silicon and metals, r²SCAN+rVV10 was off by 0.38 eV on average (70% of their mean size), and too low in 16. On the same structures the error was 0.30 eV (55%) in rev-vdW-DF2, 0.28 eV (51%) in RPBE. RPBE has no dispersion term, so can put a state that dispersion binds, as it does a large adsorbed molecule, far too high. The methods' agreement is therefore also counted without it."], "members": [{"member": "SiH(NMe₂)₃", "note": "Its own record lists a doubt.", "r²SCAN+rVV10": -0.06, "HSE06-D3(BJ)": -0.31, "rev-vdW-DF2": -0.08, "RPBE": 0.52, "ωB97M-V": -0.12}, {"member": "SiMe₃(NMe₂)", "r²SCAN+rVV10": -0.1, "HSE06-D3(BJ)": -0.34, "rev-vdW-DF2": -0.13, "RPBE": 0.15, "ωB97M-V": -0.1}], "agreement": {"margin": 0.03, "all methods but RPBE": {"on_each_member's_sign": {"agree": 2, "disagree": 0}, "on_each_pair's_order": {"agree": 0, "disagree": 0, "too_close_to_tell": 1}}, "all methods": {"on_each_member's_sign": {"agree": 0, "disagree": 2}, "on_each_pair's_order": {"agree": 0, "disagree": 0, "too_close_to_tell": 1}}, "HSE06-D3(BJ) against r²SCAN+rVV10": {"on_each_member's_sign": {"agree": 2, "disagree": 0}, "on_each_pair's_order": {"agree": 0, "disagree": 0, "too_close_to_tell": 1}, "mean_difference": -0.245, "mean_absolute_difference_as_percent_of_the_mean_size": 306.2, "mean_absolute_difference_in_changes_between_members_as_percent_of_their_mean_size": 25.0}, "rev-vdW-DF2 against r²SCAN+rVV10": {"on_each_member's_sign": {"agree": 2, "disagree": 0}, "on_each_pair's_order": {"agree": 1, "disagree": 0}, "mean_difference": -0.025, "mean_absolute_difference_as_percent_of_the_mean_size": 31.2, "mean_absolute_difference_in_changes_between_members_as_percent_of_their_mean_size": 25.0}, "ωB97M-V against r²SCAN+rVV10": {"on_each_member's_sign": {"agree": 2, "disagree": 0}, "on_each_pair's_order": {"agree": 0, "disagree": 0, "too_close_to_tell": 1}, "mean_difference": -0.03, "mean_absolute_difference_as_percent_of_the_mean_size": 37.5, "mean_absolute_difference_in_changes_between_members_as_percent_of_their_mean_size": 150.0}, "RPBE against r²SCAN+rVV10": {"on_each_member's_sign": {"agree": 0, "disagree": 2}, "on_each_pair's_order": {"agree": 1, "disagree": 0}, "mean_difference": 0.415, "mean_absolute_difference_as_percent_of_the_mean_size": 518.8, "mean_absolute_difference_in_changes_between_members_as_percent_of_their_mean_size": 825.0}}}]}